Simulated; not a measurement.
{"property": "core-level binding energies and their shifts (XPS)", "surface": "amorphous SiO₂ with 4.1 OH per nm²", "species": "Hf(OEt)4 (tetraethoxohafnium), adsorbed whole. Its Hf is bonded to 1 O of the surface. It accepts 2 hydrogen bonds.", "structure_from": "r²SCAN+rVV10 in our DFT code relaxed it, after a search with a learned potential. It's the lowest structure found in which the adsorbate stays whole, but the search also met a lower product of a reaction. In that functional it lies at -1.52 eV from the clean slab and the free adsorbate.", "series": ["Core levels after adsorption of compounds of Hf on amorphous SiO₂ with 4.1 OH per nm², changing the ligands", "Core levels after adsorption of Hf(OEt)4 on the metals, nitrides and oxides that meet in selective deposition, changing the surface", "Core levels after adsorption of Hf(OEt)4 on amorphous SiO₂, changing how the surface is ended"], "slab": "The slab was cut from a glass that the learned potential PET-MAD-S 1.6 quenched from the melt, and that r²SCAN+rVV10 relaxed to zero stress. Its lower part is held, and the cut bonds there are capped with H or OH. That potential chose which silanols to condense, and annealed the top, and r²SCAN+rVV10 then chose among several forms. The cell holds 2 copies of that patch, and the counts and areas in its description are for one. Here its cell has 124 O, 58 Si, 44 H, Hf and 8 C in all, on 2.90 nm², which makes 0.34 of the added species per nm². This is one patch of 1.5 nm² of one glass, whose sites differ from each other and from other patches'. It has strained small rings, and hollows about 5 Å deep. The clean face is metastable, as a rearranged form of a slab of 101 atoms lies about 1.6 eV lower in r²SCAN+rVV10.", "definition": "A binding energy is the energy that takes one electron out of that atom's core shell, with the other electrons relaxed and the nuclei held, as in the main line of an X-ray photoelectron spectrum (XPS). It counts from the clean face's vacuum level, with the substrate's own lines held where they are on the clean face, as spectra are aligned in practice. A measured spectrum counts from the sample's Fermi level, and so lies several eV lower, so it's the distances between the lines here, the substrate's included, that compare with one. A shift is this line less the other, so that a positive one is a higher binding energy. Its initial-state part is the change in the depth of the shell's Kohn–Sham level without a hole, and its final-state part is the rest, which is negative where the hole is better screened. Satellites, multiplets and vibrations are left out.", "method": "Plane-wave PAW DFT in VASP 6.6.1, in r²SCAN, HSE06 and PBEsol, all on that one structure, with a cutoff of 450 eV, real-space projectors, Gaussian smearing of 0.05 eV, the Γ point, and the Coulomb kernel cut off across the vacuum. The PAW files are O, Si_GW, H, Hf_sv_GW and C. Each energy is the difference of two self-consistent total energies, with and without the hole (ΔSCF). The hole is spherical and has no spin, and the rest of the core is frozen. The runs have no spin. The electron leaves the slab. Our own classical correction turns the thin slab, with a hole in every cell, into a thick solid with one hole. It treats the hole as a charge in a layered dielectric (after Komsa and Pasquarello, Phys. Rev. Lett. 110, 095505, 2013), whose permittivity is the slab's own answer to a field in r²SCAN. With a hole the bands' fillings are held, with few or no empty bands, so VASP's warnings of too few bands and of their order are expected. The energy is minimised until a step gains under 3 meV, or for at most 16 steps (twice, if those still gain over 30), in PBEsol from the ground state's orbitals, and then in each other functional from the last one's. That aims at the state which grows out of the ground state, though where the hole pulls an empty level down, electrons can drift into it. Charges are Bader's, from critic2, and count the hole's own. They're only a rough guide to a shift, since a hole makes its atom's basin swell, and the border between two atoms of one element moves easily. So a species' gain of Bader electrons overstates what the hole draws from the slab, most of all where its atom is bonded to the surface. A bond here is a distance within about 0.4 Å of the sum of two covalent radii.", "scale": "The calculation gives only differences, so each functional is made to match one measured line of each element, which no shift depends on: Hf 4f7/2 at 14.2 eV from the Fermi level in hafnium (as given by the X-Ray Data Booklet), with HSE06 made to match r²SCAN on HfCl4 gas instead; O 1s at 539.9 eV in H2O gas (as given by Ozaki et al., 2016); C 1s at 290.84 eV in CH4 gas (as given by Wang and Chong, 2025); Si 2p3/2 at 107.1 eV in SiH4 gas (our estimate from the 107.3 eV that Ozaki et al., 2016 give for Si 2p, which we take for the doublet's centre). ", "known_errors": "Our lab check was on OH, water and small molecules on oxides, half of them on TiO₂. r²SCAN missed 14 measured shifts between two lines of one element in one sample by 0.30 eV on average, or 11% of their mean size (HSE06 by 0.31 eV and PBEsol by 0.29 eV), and by 1.1 at most, and had the right sign in 14 of the 14 of 0.2 eV or more. It missed 4 distances between lines of unlike elements by 0.34 eV on average, or 0.16% (HSE06 by 0.26 eV and PBEsol by 0.53 eV), and by 0.5 at most. That met our own marks. It had no case like this one, with such a species on this sort of substrate, so these values' errors may be larger. A transition metal's own line in a compound is less sure: r²SCAN missed 6 measured shifts of Ti, Cr, Fe and Co between gases by 0.45 eV on average, or 18% (HSE06 by 0.30 eV). The scale of Hf is set in a metallic crystal, and carries over to other materials less well. On such scales r²SCAN's binding energies of gases were off from measurements by -0.1 to +0.1 eV for Sn, -1.2 to -0.3 eV for Ti, -1.1 to -0.3 eV for Cr, +0.3 to +0.4 eV for Fe and +0.2 to +0.9 eV for Co (at most 0.3%), and no other element was tested. A distance between such a line and another element's has that error too, and shifts between like compounds should be surer. On the molecules by which we chose the PAW files, r²SCAN's shifts differed on average from those of all-electron PySCF, whose whole core relaxes, by 0.04 eV for Hf (2%; 3 molecules; 0.25 eV in the final-state part alone), 0.03 eV for O (2%; 8 molecules; 0.05 eV in the final-state part alone), 0.05 eV for C (1%; 10 molecules; 0.03 eV in the final-state part alone) and 0.18 eV for Si (7%; 6 molecules; 0.11 eV in the final-state part alone). In tests on a few insulators and semiconductors, a line moved by 0.03 eV on average and 0.16 at most with the holes twice as far apart, at the same coverage (21 holes, in PBEsol); by 0.03 eV on average and 0.10 at most with a thicker slab (9 holes, in PBEsol); by 0.01 eV on average and 0.08 at most with a finer k-mesh (15 holes, in PBEsol); by 0.03 eV on average and 0.13 at most with a cutoff of 600 eV and exact projectors (9 holes, in r²SCAN). Between our thin slabs of one compound, the distance of the substrate's own lines from each other varies by up to about 0.4 eV (0.7 in SrTiO₃). No shift of a surface species from a free molecule was checked against measurements, and such a one also has the error of the face's vacuum level. The lines are for this coverage, and include the field of the species in the other cells. In three PBEsol tests outside metals, a quarter of the coverage moved a line by 0.14 to 0.37 eV, or 14 to 27% of the species' change to the vacuum level. A line also depends on its structure: bonds 0.02 Å shorter moved one molecule's Hf 4f by 0.22 eV.", "substrate": {"about": "Its own lines are of a hole on one atom near the clean slab's middle, which is only 5 Å under its outermost atoms, moved by their initial-state shifts to the mean of that element's atoms there.", "binding_energy_eV": {"Si 2p3/2": {"r²SCAN": 108.86, "HSE06": 108.91, "PBEsol": 108.59}, "O 1s": {"r²SCAN": 538.2, "HSE06": 538.17, "PBEsol": 538.16}}, "standard_deviation_of_those_atoms'_levels_in_r²SCAN_eV": {"Si": 0.18, "O": 0.16}, "electronic_permittivity_in_the_slab's_middle_in_r²SCAN": 2.3, "change_of_the_vacuum_level_from_the_clean_face's_in_r²SCAN_eV": -0.21}, "lines": [{"line": "Hf 4f7/2", "atom": "Hf1", "which_is": "Hf in Hf(OEt)4, bonded to 4 O, and to O of the surface", "atoms_like_it_with_itself": 1, "bond_lengths_ang": {"O": [1.91, 1.91, 2.0, 2.01], "surface O": [2.37]}, "height_over_the_clean_face's_outermost_heavy_atom_ang": 1.6, "binding_energy_eV": {"r²SCAN": 21.71, "HSE06": 21.74, "PBEsol": 21.37}, "shifts": [{"from": "free Hf(OEt)4's Hf bonded to 4 O", "eV": {"r²SCAN": 0.36, "HSE06": 0.37, "PBEsol": 0.34}, "initial-state_part_in_r²SCAN_eV": 0.93, "final-state_part_in_r²SCAN_eV": -0.57}], "in_r²SCAN": {"bader_charge_without_and_with_the_hole_e": [2.58, 2.72], "species'_gain_of_bader_electrons_with_the_hole": 0.11, "correction_for_the_hole's_images_already_included_eV": 1.61}}, {"line": "O 1s", "atom": "O2", "which_is": "O in Hf(OEt)4, bonded to C and Hf", "atoms_like_it_with_itself": 4, "bond_lengths_ang": {"C": [1.4], "Hf": [1.91]}, "height_over_the_clean_face's_outermost_heavy_atom_ang": 1.8, "binding_energy_eV": {"r²SCAN": 536.74, "HSE06": 536.72, "PBEsol": 536.85}, "shifts": [{"from": "the substrate's own line", "eV": {"r²SCAN": -1.46, "HSE06": -1.45, "PBEsol": -1.31}, "initial-state_part_in_r²SCAN_eV": -1.0, "final-state_part_in_r²SCAN_eV": -0.46}, {"from": "free Hf(OEt)4's O bonded to C and Hf (the mean of 4 such atoms, at 536.63 eV in r²SCAN, which lie from 536.56 to 536.74)", "eV": {"r²SCAN": 0.12, "HSE06": 0.11, "PBEsol": 0.11}, "initial-state_part_in_r²SCAN_eV": 0.68, "final-state_part_in_r²SCAN_eV": -0.56}], "in_r²SCAN": {"bader_charge_without_and_with_the_hole_e": [-1.23, -0.7], "species'_gain_of_bader_electrons_with_the_hole": 0.07, "range_of_the_like_atoms'_initial-state_shifts_from_this_one_eV": [-0.07, 0.2], "correction_for_the_hole's_images_already_included_eV": 1.61}}, {"line": "C 1s", "atom": "C3", "which_is": "C in Hf(OEt)4, bonded to 2 H, O and C", "atoms_like_it_with_itself": 4, "bond_lengths_ang": {"H": [1.1, 1.1], "O": [1.4], "C": [1.52]}, "height_over_the_clean_face's_outermost_heavy_atom_ang": 4.2, "binding_energy_eV": {"r²SCAN": 291.86, "HSE06": 291.89, "PBEsol": 291.85}, "shifts": [{"from": "free Hf(OEt)4's C bonded to 2 H, O and C", "eV": {"r²SCAN": 0.0, "HSE06": -0.01, "PBEsol": 0.0}, "initial-state_part_in_r²SCAN_eV": 0.41, "final-state_part_in_r²SCAN_eV": -0.41}], "in_r²SCAN": {"bader_charge_without_and_with_the_hole_e": [0.55, -0.5], "species'_gain_of_bader_electrons_with_the_hole": 0.05, "range_of_the_like_atoms'_initial-state_shifts_from_this_one_eV": [-0.05, 0.2], "correction_for_the_hole's_images_already_included_eV": 1.71}}, {"line": "C 1s", "atom": "C4", "which_is": "C in Hf(OEt)4, bonded to 3 H and C", "atoms_like_it_with_itself": 4, "bond_lengths_ang": {"H": [1.09, 1.09, 1.09], "C": [1.51]}, "height_over_the_clean_face's_outermost_heavy_atom_ang": 0.1, "binding_energy_eV": {"r²SCAN": 290.01, "HSE06": 290.02, "PBEsol": 289.99}, "shifts": [{"from": "free Hf(OEt)4's C bonded to 3 H and C", "eV": {"r²SCAN": -0.36, "HSE06": -0.37, "PBEsol": -0.4}, "initial-state_part_in_r²SCAN_eV": 0.31, "final-state_part_in_r²SCAN_eV": -0.67}], "in_r²SCAN": {"bader_charge_without_and_with_the_hole_e": [0.06, -1.1], "species'_gain_of_bader_electrons_with_the_hole": 0.05, "range_of_the_like_atoms'_initial-state_shifts_from_this_one_eV": [-0.07, 0.12], "correction_for_the_hole's_images_already_included_eV": 1.51}}, {"line": "O 1s", "atom": "O5", "which_is": "surface O bonded to H and Si, and to Hf of the species", "atoms_like_it_with_itself": 1, "bond_lengths_ang": {"H": [0.97], "Si": [1.65], "species Hf": [2.37]}, "height_over_the_clean_face's_outermost_heavy_atom_ang": -0.6, "binding_energy_eV": {"r²SCAN": 539.4, "HSE06": 539.4, "PBEsol": 539.28}, "shifts": [{"from": "the substrate's own line", "eV": {"r²SCAN": 1.19, "HSE06": 1.23, "PBEsol": 1.12}, "initial-state_part_in_r²SCAN_eV": 0.92, "final-state_part_in_r²SCAN_eV": 0.27}], "in_r²SCAN": {"bader_charge_without_and_with_the_hole_e": [-1.45, -0.88], "correction_for_the_hole's_images_already_included_eV": 1.48}}], "agreement_of_the_functionals": {"shifts_whose_sign_they_agree_on": 5, "shifts_whose_sign_they_disagree_on": 0, "other_shifts_within_0.1_eV_of_zero_in_one_or_more": 1, "their_mean_span": "0.06 eV, or 10% of the shifts' mean size"}, "clean_face's_top_atoms'_binding_energies_in_r²SCAN_eV": ["O bonded to H and Si, 0.0 Å deep: 537.80", "O bonded to H and Si, 0.4 Å deep: 538.92", "O bonded to 2 Si, 2.8 Å deep: 538.15"], "structure": {"about": "In Å, with z along the outward normal. The atoms with lines are numbered, and the rest of the species and the slab's nearest atoms follow.", "cell_ang": [[16.904, 0.0, 0.0], [-0.008, 17.164, 0.0], [0.0, 0.0, 26.0]], "atoms": ["Hf1 0.00 0.00 0.00", "O2 1.88 0.22 0.22", "C3 -1.33 -1.44 2.61", "C4 0.19 -3.80 -1.50", "O5 0.39 0.78 -2.21", "C 3.16 2.09 1.03", "C 3.16 0.64 0.60", "H 4.16 2.42 1.30", "H 2.80 2.73 0.22", "H 2.50 2.23 1.89", "H 3.84 0.50 -0.25", "H 3.52 0.00 1.42", "C -2.17 -2.49 1.92", "O -0.65 -0.64 1.67", "H -1.55 -3.15 1.32", "H -2.91 -2.03 1.27", "H -2.70 -3.10 2.66", "H -0.60 -1.90 3.28", "H -1.96 -0.78 3.22", "C -1.28 3.72 1.22", "C -1.84 2.34 0.95", "O -1.08 1.69 -0.08", "H -0.25 3.66 1.56", "H -1.32 4.34 0.32", "H -1.87 4.22 1.99", "H -2.88 2.40 0.62", "H -1.81 1.73 1.86", "C 0.20 -2.38 -2.04", "O -0.55 -1.50 -1.20", "H 0.66 -3.84 -0.52", "H -0.83 -4.16 -1.43", "H 0.75 -4.46 -2.17", "H 1.23 -2.01 -2.13", "H -0.24 -2.36 -3.04", "H -0.20 0.23 -2.73", "H -1.45 2.41 -1.37", "Si 1.26 1.89 -3.07", "H -2.09 -1.94 -1.61", "H -3.39 2.44 -1.82", "O -1.85 2.85 -2.20", "O 1.31 1.27 -4.59", "O -2.92 -2.31 -2.01", "O 2.75 1.98 -2.42", "O -4.22 1.95 -1.64", "O 0.60 3.34 -3.03", "O -0.12 -3.41 -5.59", "O -2.48 -1.15 -4.37", "O -1.02 5.35 -2.42", "O 1.56 -1.33 -5.15", "O 2.04 -7.28 -2.86", "Si 0.41 -1.96 -6.14", "O -1.08 -5.76 -4.53", "O 5.50 1.65 -2.92", "Si -3.59 -1.67 -3.30", "Si -0.96 3.87 -3.06", "Si 3.99 1.73 -3.46", "Si 2.33 0.11 -5.11", "O -0.48 -7.72 -2.87"]}, "run_times": ["the ground state of a slab in VASP, in PBEsol and then r²SCAN and then HSE06, with its answer to a field (235 atoms): 9,337 s on 16 vCPUs (AMD EPYC).", "a core hole of a slab in VASP, in PBEsol and then r²SCAN and then HSE06, 5 runs (235 atoms): 4,224 to 6,430 s each on 16 vCPUs (Intel Xeon)."]}